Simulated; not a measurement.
{"formula": "SmBiW2O9", "space_group": "Pnma", "property": "relaxed structure and ground state", "method": {"name": "r²SCANh", "program": "our DFT code", "in_general": "The crystal is relaxed with density functional theory in our DFT code, a plane-wave PAW code, using r²SCANh, a hybrid of r²SCAN with a tenth of exact exchange, with spin. DFT starts from a learned potential's guess (PET-MAD or PET-OMat) where that lies near the starting structure, and from the starting structure too where the guess goes far. A few collinear magnetic orders are tried wherever a moment survives, and the relaxation keeps the starting symmetry unless such an order lowers it. All this is at 0 K, for perfectly ordered crystals, without zero-point energy, spin–orbit coupling, a Hubbard U or long-range dispersion forces. Here r²SCAN relaxes each crystal first and searches its magnetic orders. r²SCANh then relaxes it again on a coarser k-mesh, and its energy is corrected to the usual mesh by the change that r²SCAN shows between the two. That leaves an error of about 2 meV per atom in an insulator, and up to 20 in a metal. Where both functionals give a crystal no moments and a gap of over 0.15 eV, and r²SCAN shows that the coarser mesh displaces its structure, that is corrected in the same way.", "caveats": ["Sm's empty 4f level may really lie below the conduction band, and narrow the gap.", "Holding 4f in the core can leave false steps in formation energy against La and Lu, which keep it in the valence. We haven't measured them in r²SCANh. A frozen 4f shell overstates the lanthanides' contraction. In our r²SCAN tests against measured cells, insulators' volumes were typically 2% too large with Pr or Nd and 1 to 2% too small with Dy to Tm, against 0.5% too large with Y, La or Lu.", "Spin–orbit coupling, which is left out, may narrow this gap. In our tests on 266 insulators with bismuth, pooled over methods from PBE and r²SCAN to hybrids and G₀W₀, it took 0.45 eV off the gap in the median, and up to 1.7.", "Our PAW files hold the 4f electrons of Sm in the core, as those of a trivalent ion, so its 4f moments and levels are left out unless a method treats that shell by name."]}, "notes": ["Sm is calculated as trivalent, with its 4f electrons held in the core, so their moment and levels are left out. Its PAW file is pslibrary's, regenerated by Quantum ESPRESSO 7.5's atomic code with an added f projector that was set by agreement with VASP."], "structure": {"cell": {"a": 32.357, "b": 5.655, "c": 4.002}, "sites": [["Sm", "4c", 0.1669, 0.25, 0.2315], ["Bi", "4c", 0.0274, 0.25, 0.8073], ["W", "4c", 0.2938, 0.25, 0.2967], ["W", "4c", 0.4221, 0.25, 0.7958], ["O", "4c", 0.2401, 0.25, 0.2226], ["O", "4c", 0.2979, 0.25, 0.7393], ["O", "4c", 0.4279, 0.25, 0.2382], ["O", "8d", 0.0282, 0.5234, 0.2315], ["O", "8d", 0.1112, 0.5045, 0.2319], ["O", "8d", 0.1789, 0.0234, 0.7272]], "relaxed_in": "r²SCANh", "starting_structure": "a measured one from the Crystallography Open Database", "before_relaxation": {"space_group": "Pnma", "cell": {"a": 32.38, "b": 5.664, "c": 3.996}, "sites": [["Sm", "4c", 0.1665, 0.25, 0.236], ["Bi", "4c", 0.0275, 0.25, 0.7956], ["W", "4c", 0.294, 0.25, 0.3001], ["W", "4c", 0.4223, 0.25, 0.7982], ["O", "4c", 0.241, 0.25, 0.225], ["O", "4c", 0.2981, 0.25, 0.74], ["O", "4c", 0.4281, 0.25, 0.238], ["O", "8d", 0.028, 0.5203, 0.2371], ["O", "8d", 0.111, 0.5039, 0.24], ["O", "8d", 0.1787, 0.024, 0.733]]}}, "values": {"volume_Å3_per_atom": 14.08, "density_g_per_cm3": 7.9, "band_gap_eV": 4.35, "least_direct_gap_eV": 4.45, "magnetic_order_without_4f_moments": "none"}, "measured": ["Measured at an unlisted temperature: a = 32.380 Å, b = 5.664 Å and c = 3.996 Å (Li et al., Dalton Transactions, 2011; COD 7016237). The relaxed volume is 0.1% smaller. In the measured cell, the relaxed fractional coordinates put every atom within 0.05 Å of its measured place."], "notes_on_the_results": {"notes": ["Relaxed SmBiW₂O₉: space group Pnma, 52 atoms in the primitive cell, 14.08 Å³ per atom, 7.90 g/cm³", "Neighbours: Sm has 7 O at 2.31 to 2.42 Å [2 more O at 3.05 Å]. Bi has 6 O (2 at 2.21, 2 at 2.30 and 2 at 2.78 Å) [2 more O at 3.19 Å]. W1 has 5 O (4 at 1.76 to 1.80 and 1 at 2.23 Å) [WO₅ trigonal bipyramid]. W2 has 6 O (3 at 1.78, 2 at 2.07 and 1 at 2.24 Å) [WO₆ octahedron, uneven bonds, angles 76 to 103°]. O1 and O5 have 1 W at 1.76 to 1.78 Å and 1 Sm at 2.31 to 2.37 Å. O2 and O3 have 2 W (1 at 1.78 and 1 at 2.23 to 2.24 Å) (169 to 172° apart). O4 has 1 W at 2.07 Å and 3 Bi (1 at 2.21, 1 at 2.30 and 1 at 2.78 Å). O6 has 1 W at 1.80 Å and 2 Sm at 2.39 and 2.42 Å. The shortest Bi–W distance is 3.43 Å, Sm–W 3.56 Å and Bi–Bi 3.68 Å.", "DFT ends in this structure both from the starting structure and from a learned potential's guess. Those two relaxations were in r²SCAN, from whose result r²SCANh went on.", "Formation energy: −2.481 eV per atom, from rhombohedral Sm (space group R-3m), rhombohedral Bi (space group R-3m), bcc W (space group Im-3m) and O₂ molecules.", "Holding 4f in the core can leave false steps in formation energy against La and Lu, which keep it in the valence. We haven't measured them in r²SCANh. A frozen 4f shell overstates the lanthanides' contraction. In our r²SCAN tests against measured cells, insulators' volumes were typically 2% too large with Pr or Nd and 1 to 2% too small with Dy to Tm, against 0.5% too large with Y, La or Lu. Sm's empty 4f level may really lie below the conduction band, and narrow the gap.", "Magnetism: no moments. Sm's 4f moment is left out, since its 4f electrons are held in the core.", "r²SCAN had relaxed the crystal to 14.17 Å³ per atom.", "Band gap (r²SCANh): 4.35 eV, indirect, from a point near k = (0.35, 0.34, 0.5) to Γ. The least direct gap is 4.45 eV, at a point near k = (0, 0, 0.44). Spin–orbit coupling, which is left out, may narrow this gap. In our tests on 266 insulators with bismuth, pooled over methods from PBE and r²SCAN to hybrids and G₀W₀, it took 0.45 eV off the gap in the median, and up to 1.7. On this structure r²SCAN's gap is 3.57 eV, and its least direct gap is 3.71 eV. Here k is in the reciprocal axes of the conventional cell."]}, "run_times": {"this_calculation": ["The learned potential PET-OMat, first guess at the structure, which DFT may not use (52 atoms): 18 s on 4 vCPUs (AMD EPYC).", "Our DFT code, r²SCAN single point, 4 runs (52 atoms): from 19 s (20 k-points, spin-polarised) to 30 s (56 k-points) on 16 vCPUs, summing to 97 s.", "Our DFT code, r²SCAN single point (52 atoms, 12 k-points): 27 s on 4 vCPUs (Intel Xeon).", "Our DFT code, r²SCAN relaxation, 2 runs (52 atoms): 25 s (20 k-points, 8 steps) and 30 s (18 k-points, 7 steps) on 16 vCPUs.", "Our DFT code, r²SCANh relaxation (52 atoms, 12 k-points, 8 steps): 11 min on 32 vCPUs (AMD EPYC).", "Our DFT code, r²SCAN single point with band energies, 3 runs (52 atoms, 20 k-points): from 26 s (bands at 42 k-points) to 36 s (bands at 39 k-points) on 16 vCPUs (AMD EPYC), summing to 91 s.", "Our DFT code, r²SCANh single point with band energies (52 atoms, 18 k-points, bands at 5 k-points): 7.0 min on 32 vCPUs (AMD EPYC).", "Together these used 11 vCPU-hours."]}}